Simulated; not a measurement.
{"series": "Ti (in place of Rh) paired with another guest in Rh", "what_changes": "the other guest", "about": "These values are gathered from the members' own records, and the series may have further members that aren't given here. A pair of members is compared in the methods that have both. The methods disagree on it if two put it in opposite orders, each by more than any stated margin, and it's otherwise too close to tell if one is within that margin. Signs are counted likewise. A percentage is null where the mean size is within the margin. Agreement between methods doesn't show that they're right.", "quantities": [{"quantity": "the greatest binding energy among the forms calculated, positive where the two attract, in eV", "methods_and_checks": ["Plane-wave PAW DFT in VASP 6.6.1, at 0 K and with no zero-point energy, in one periodic supercell of the ideal crystal. The learned potential PET-MAD proposed starts, and r²SCAN relaxed them. PBEsol and RPBE are single points on those structures, scaled to each one's own volume, and might themselves prefer others. All three share r²SCAN's corrections for a denser k-mesh and for elastic images. Against five measured pairs of substitutional metals in Cu and Ag, r²SCAN's mean error is 0.03 eV (29%), and it missed our mark on their differences, so close members may be out of order. It binds six measured pairs with interstitial guests in Nb and Ta 8 to 80% too weakly, which met our mark for two interstitials, and missed it for an interstitial with a substitutional guest. Compounds haven't been checked. In three tests in Al and Cu, a larger cell moved r²SCAN's values by 0.001 to 0.08 eV (2 to 60%)."], "members": [{"member": "C (between the sites)", "note": "r²SCAN's are 3.36 Å apart.", "r²SCAN": 0.086, "PBEsol": 0.103, "RPBE": 0.092}, {"member": "H (between the sites)", "note": "r²SCAN's are 3.31 Å apart.", "r²SCAN": 0.043, "PBEsol": 0.045, "RPBE": 0.042}, {"member": "N (between the sites)", "note": "r²SCAN's are 2.03 Å apart. Its own record lists doubts.", "r²SCAN": 0.376, "PBEsol": 0.406, "RPBE": 0.355}, {"member": "O (between the sites)", "note": "r²SCAN's are 1.87 Å apart. Its own record lists doubts.", "r²SCAN": 0.828, "PBEsol": 0.848, "RPBE": 0.797}, {"member": "Ti (in place of Rh)", "note": "r²SCAN's are 3.78 Å apart. Its own record lists doubts.", "r²SCAN": -0.071, "PBEsol": -0.07, "RPBE": -0.068}], "agreement": {"margin": 0.02, "all methods": {"on_each_member's_sign": {"agree": 5, "disagree": 0}, "on_each_pair's_order": {"agree": 10, "disagree": 0}}, "PBEsol against r²SCAN": {"on_each_member's_sign": {"agree": 5, "disagree": 0}, "on_each_pair's_order": {"agree": 10, "disagree": 0}, "mean_difference": 0.014, "mean_absolute_difference_as_percent_of_the_mean_size": 5.0, "mean_absolute_difference_in_changes_between_members_as_percent_of_their_mean_size": 3.6}, "RPBE against r²SCAN": {"on_each_member's_sign": {"agree": 5, "disagree": 0}, "on_each_pair's_order": {"agree": 10, "disagree": 0}, "mean_difference": -0.0088, "mean_absolute_difference_as_percent_of_the_mean_size": 4.4, "mean_absolute_difference_in_changes_between_members_as_percent_of_their_mean_size": 4.6}}}, {"quantity": "the binding energy of the closest form calculated (r²SCAN's lowest of any within 0.15 Å of the least distance), positive where the two attract, in eV", "methods_and_checks": ["Plane-wave PAW DFT in VASP 6.6.1, at 0 K and with no zero-point energy, in one periodic supercell of the ideal crystal. The learned potential PET-MAD proposed starts, and r²SCAN relaxed them. PBEsol and RPBE are single points on those structures, scaled to each one's own volume, and might themselves prefer others. All three share r²SCAN's corrections for a denser k-mesh and for elastic images. Against five measured pairs of substitutional metals in Cu and Ag, r²SCAN's mean error is 0.03 eV (29%), and it missed our mark on their differences, so close members may be out of order. It binds six measured pairs with interstitial guests in Nb and Ta 8 to 80% too weakly, which met our mark for two interstitials, and missed it for an interstitial with a substitutional guest. Compounds haven't been checked. In three tests in Al and Cu, a larger cell moved r²SCAN's values by 0.001 to 0.08 eV (2 to 60%)."], "members": [{"member": "C (between the sites)", "note": "r²SCAN's are 2.19 Å apart.", "r²SCAN": -0.046, "PBEsol": -0.038, "RPBE": -0.044}, {"member": "H (between the sites)", "note": "r²SCAN's are 1.90 Å apart.", "r²SCAN": -0.204, "PBEsol": -0.314, "RPBE": -0.22}, {"member": "N (between the sites)", "note": "r²SCAN's are 2.03 Å apart. Its own record lists doubts.", "r²SCAN": 0.376, "PBEsol": 0.406, "RPBE": 0.355}, {"member": "O (between the sites)", "note": "r²SCAN's are 1.87 Å apart. Its own record lists doubts.", "r²SCAN": 0.828, "PBEsol": 0.848, "RPBE": 0.797}, {"member": "Ti (in place of Rh)", "note": "r²SCAN's are 2.89 Å apart. Its own record lists doubts.", "r²SCAN": -0.39, "PBEsol": -0.372, "RPBE": -0.35}], "agreement": {"margin": 0.02, "all methods": {"on_each_member's_sign": {"agree": 5, "disagree": 0}, "on_each_pair's_order": {"agree": 10, "disagree": 0}}, "PBEsol against r²SCAN": {"on_each_member's_sign": {"agree": 5, "disagree": 0}, "on_each_pair's_order": {"agree": 10, "disagree": 0}, "mean_difference": -0.0068, "mean_absolute_difference_as_percent_of_the_mean_size": 10.1, "mean_absolute_difference_in_changes_between_members_as_percent_of_their_mean_size": 9.7}, "RPBE against r²SCAN": {"on_each_member's_sign": {"agree": 5, "disagree": 0}, "on_each_pair's_order": {"agree": 10, "disagree": 0}, "mean_difference": -0.0052, "mean_absolute_difference_as_percent_of_the_mean_size": 6.0, "mean_absolute_difference_in_changes_between_members_as_percent_of_their_mean_size": 5.5}}}]}